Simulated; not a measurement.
{"formula": "Zr6Sb2As", "space_group": "Amm2", "property": "optical response and colour of a metal", "method": {"name": "r²SCAN", "program": "dft", "known_error": "In our tests on 21 metals, its reflectance near 633 nm missed the measured one by 4 percentage points in the median, but by 19 to 28 in copper, TiN and AuAl₂, and in an earlier test by 38 in VN."}, "notes": ["The spectrum is that of independent particles, without local fields or spin–orbit coupling. The free electrons' damping isn't calculated, but taken as 0.1 eV. The transitions between bands are smeared by 0.1 eV, and their lifetimes, which would smooth peaks and dips, are left out.", "A reflectance is a flat surface's at normal incidence, and the colour is that of its mirror reflection in daylight. They and ε are means over polarisations. The film is free-standing and has that mean ε, and the sunlight is AM1.5G. The sphere is far smaller than the wavelength, and a value for a range is a mean over photon energy. The dip is the lowest clear local minimum from 390 to 750 nm, and its place is only rough.", "The lowest plasmon is taken as the first energy at which ε₁ rises through zero with an ε₂ under 2, or under 5 if that zero is sharp. The strongest peak of energy loss can lie far higher. Over 8 eV ε₁ often grazes zero, so the plasmon can be many eV wide, and another zero could have counted. Its energy hasn't been tested against measurement."], "values": {"unscreened_plasma_energy_of_free_electrons_eV": 2.22, "least_unscreened_plasma_energy_over_polarisations_eV": 2.14, "polarisation_of_plasmon_and_onset": "none, as they are those of the mean ε", "lowest_plasmon_eV": 17.39, "interband_onset_eV": null, "reflectance_percent": {"450 nm": 40, "550 nm": 56, "633 nm": 62, "650 nm": 61}, "permittivity_at_633_nm": {"ε1": -5.9, "ε2": 26}, "dip_in_reflectance": {"wavelength_nm": 420, "reflectance_percent": 38}, "interband_ε2": {"0.5 eV": 39, "0.75 eV": 37, "1 eV": 31, "1.25 eV": 36, "1.5 eV": 36, "2 eV": 24, "3 eV": 10, "5 eV": 7.2}, "plasmonic_quality_−ε1/ε2_at_633_nm": 0.23, "colour_CIELAB": {"L*": 80, "a*": 0, "b*": 16, "C*": 16}, "sunlight_absorbed_by_an_opaque_piece_percent": 44, "daylight_through_a_10_nm_film_percent": 27, "width_of_hyperbolic_range_eV": 0.0, "absorption_of_a_small_sphere_in_water_um2_per_um3": {"400 to 700 nm": 18, "700 to 1350 nm": 3.7}, "mean_interband_ε2_from_800_to_2500_nm": 35}, "structure": {"cell": {"a": 3.902, "b": 13.162, "c": 7.622}, "sites": [["Zr", "2a", 0, 0, 0], ["Zr", "2b", 0.5, 0, 0.3474], ["Zr", "4d", 0, 0.1208, 0.6223], ["Zr", "4e", 0.5, 0.1972, 0.9449], ["Sb", "4d", 0, 0.1691, 0.2472], ["As", "2b", 0.5, 0, 0.7564]], "relaxed_in": "r²SCAN", "starting_structure": "a calculated one from the Alexandria database"}, "ground_state": {"method": "r²SCAN", "program": "dft", "energy_above_hull_meV_per_atom": 10, "magnetic_order": "none"}, "notes_on_the_results": {"notes": ["The free electrons' plasma energy is 2.22 eV (2.2 along a, 2.1 along b and 2.3 along c). The mean ε₁ first rises through zero at 0.43 eV, but with an ε₂ of 53 that is too damped to count as a plasmon. The lowest zero that is sharp, or has little loss, is the plasmon at 17.39 eV.", "Up to 8 eV, the mean ε₂ of the transitions between bands has local peaks of 15 at 3.8 eV and 9.8 at 5.9 eV. It is already over 1 at 0.3 eV, the lowest energy that is looked at, so no onset is given. A clear window, in which it stays under 1 just above the plasmon, is looked for only where the plasmon lies under 5 eV.", "At 633 nm, depending on the polarisation, it reflects 57% along a, 64% along b and 64% along c, a contrast of 7 points.", "Between 0.5 and 5 eV, a small sphere of it in water absorbs with its most prominent peak at 4.76 eV, where its cross-section for each volume is 63 μm² per μm³ and ε is −1.2 + 6.5i for the polarisation that absorbs most. The sphere's plasmon needs ε₁ near −3.5 and a small ε₂.", "From 5.64 eV to 6.48 eV, ε₁ is negative for one polarisation and positive for another, and that is the widest of several such stretches. But to count as hyperbolic it has to be larger in size than ε₂ in both, and no such range is 0.05 eV wide. Within that stretch it comes nearest at 6.20 eV, where ε is 1.1 + 7.9i along a, −0.77 + 9.7i along b and −1.5 + 9.5i along c."]}, "run_times": {"this_property": ["r²SCAN single point with independent-particle optics (9 atoms, 360 k-points, 90-point k-mesh for the optics, 146 bands, k·p interpolation between the k-points): 1.8 min on 4 vCPUs (AMD EPYC)."]}}